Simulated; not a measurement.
{"formula": "ScCo6Ge6", "space_group": "P-62m", "property": "Bader charges", "method": {"name": "r²SCAN, with Bader's analysis of the density", "program": "our DFT code", "known_error": "In our tests on over 100 crystals, our DFT code's and VASP's mean charges of an element differed by 0.01 e in the median, and by about 0.3 e at most, in perchlorates, where our DFT code's match a calculation with all the electrons."}, "notes": ["Sites are numbered by element in the order of the structure's list, and are given only where an element's atoms differ by 0.05 e or more.", "A Bader charge is not an oxidation state: in a salt it's usually smaller, and in an alloy it also counts how the atoms share the space.", "Our own script averages the atoms' charges, and gives any maximum of the density on a bond between two like atoms of a non-metal or metalloid to those atoms.", "Electrons between the atoms, as in an electride, count as an atom's unless the density has a maximum there.", "The remaining notes are on the crystal's structure and ground state.", "r²SCAN puts the magnetic metals Cr, Fe and Co too low in energy beside many of their compounds, so one that has been made can seem unstable, most of all where that element is among its competing phases."], "caution": "The crystal's structure or ground state is in some doubt; see the notes after the results.", "structure": {"cell": {"a": 5.004, "c": 7.693}, "sites": [["Sc", "1a", 0, 0, 0], ["Co", "6i", 0.4746, 0, 0.2495], ["Ge", "2c", "1/3", "2/3", 0], ["Ge", "2d", "1/3", "2/3", 0.5], ["Ge", "2e", 0, 0, 0.3407]], "relaxed_in": "r²SCAN", "starting_structure": "a calculated one from the Materials Project"}, "values": {"mean_charges_e": {"Sc": 1.57, "Co": -0.19, "Ge": -0.07}, "charges_of_unlike_sites_e": {"Ge1": -0.29, "Ge2": 0.16, "Ge3": -0.08}, "mean_basin_volumes_Å3": {"Sc": 10.3, "Co": 11.4, "Ge": 14.7}}, "ground_state": {"method": "r²SCAN", "program": "our DFT code", "energy_above_hull_meV_per_atom": 31, "magnetic_order": "antiferromagnetic"}, "notes_on_the_results": {"notes": ["The remaining notes are on the crystal's structure and ground state.", "The crystal's relaxation began in space group P6/mmm with 13 atoms in the primitive cell, and didn't keep that symmetry.", "DFT often gives a metal weak moments that the real one lacks, so this one's may not be real."]}, "run_times": {"this_property": ["Our DFT code, r²SCAN single point with Bader charges (26 atoms, 350 k-points, spin-polarised): 4.1 min on 32 vCPUs (AMD EPYC)."]}}